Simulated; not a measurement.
{"formula": "TaWMo", "space_group": "P3m1", "property": "electric field gradients and quadrupole couplings", "method": {"name": "r²SCAN", "program": "dft", "known_error": "In our tests on 74 crystals, 83 quadrupole couplings of various elements lay typically 10% from the measured ones, and within 25% four times in five, though small ones can be far off."}, "notes": ["The gradients are for atoms at rest. Vzz is the tensor's principal value of largest size. A coupling is the size of eQVzz/h, for the isotope's tabulated quadrupole moment Q (Stone, IAEA, INDC(NDS)-0833, 2021).", "Spin–orbit coupling is left out, which can move the gradients at and beside Ta and W. In our tests it moved some heavy elements' by next to nothing, and Bi's in Bi₂Se₃ by over half.", "We haven't compared a gradient at W with measurement, so the known error doesn't cover it."], "caution": "Some of these results are doubtful; see the notes after them.", "values": {"sites": {"Ta": {"Vzz_1e21_V_per_m2": 3.23, "asymmetry": 0.0, "isotope": "181Ta", "quadrupole_coupling_size_MHz": 247, "highest_NQR_line_MHz": 53.0}, "W": {"Vzz_1e21_V_per_m2": -2.64, "asymmetry": 0.0}, "Mo": {"Vzz_1e21_V_per_m2": 0.72, "asymmetry": 0.0, "Vzz_axis": "along c (towards a neighbouring Mo)", "isotope": "95Mo", "quadrupole_coupling_size_MHz": 0.383, "highest_NQR_line_MHz": 0.115}}}, "structure": {"cell": {"a": 4.51, "c": 2.791}, "sites": [["Ta", "1a", 0, 0, 0], ["W", "1b", "1/3", "2/3", 0.3532], ["Mo", "1c", "2/3", "1/3", 0.668]], "relaxed_in": "r²SCAN", "starting_structure": "a calculated one from the Alexandria database"}, "ground_state": {"method": "r²SCAN", "program": "dft", "energy_above_hull_meV_per_atom": 61, "magnetic_order": "none"}, "notes_on_the_results": {"notes": ["By Löwdin's projections, Mo's d orbitals hold 5.31 electrons, and dxy + dx²−y² − (dxz + dyz)/2 − dz² is +0.07, with z along the axis of Vzz. These counts move charge from anions to cations, so they compare only between sites with like neighbours, and to about 0.03 electron. A positive imbalance makes Vzz more positive, but uneven p orbitals, which aren't counted, often outweigh it.", "At Ta and W, a coarser mesh of k-points may change the gradient by up to a quarter, or by 0.04 × 10²¹ V/m² where it is small.", "The remaining notes are on the crystal's structure and ground state.", "Another structure of this formula, one from Alexandria in space group I4mm, lies 54 meV per atom below the crystal."]}, "run_times": {"this_property": ["r²SCAN single point with electric field gradients (3 atoms, 24,696 k-points): 27 s on 16 vCPUs (Intel Xeon).", "r²SCAN single point with electric field gradients (3 atoms, 7,776 k-points): 36 s on 4 vCPUs (Intel Xeon).", "r²SCAN single point (3 atoms, 4,608 k-points): 22 s on 4 vCPUs (Intel Xeon).", "Together these used 11 vCPU-minutes."]}}